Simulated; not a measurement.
{"formula": "Rb10Se4S", "space_group": "I4/m", "property": "effective masses", "method": {"name": "r²SCAN+rVV10 without spin–orbit coupling or phonons, as the bare bands' conductivity masses, averaged over each edge's carriers at 300 K", "program": "The DFT code and BoltzTraP2 26.3.1", "known_error": "We have no test on bands as narrow as its holes', whose masses depend strongly on the functional, and whose real carriers often hop as small polarons, while in our tests the electrons' masses of 12 semiconductors were 8% off HSE06's."}, "notes": ["A carrier's mass is the harmonic mean over directions.", "The distance to the next band is the least at one k-point, among the states within 0.1 eV of the edge.", "Spin–orbit coupling splits a degenerate valence top, and can make the holes' density-of-states mass lighter.", "Coordinates of k are in the reciprocal axes of the conventional cell.", "The remaining notes are on the crystal's structure and ground state.", "The gap in r²SCAN+rVV10 is typically 20 to 30% too narrow, by our tests."], "structure": {"cell": {"a": 12.529, "c": 7.926}, "sites": [["Rb", "4d", 0, 0.5, 0.25], ["Rb", "16i", 0.0984, 0.1965, 0.2452], ["Se", "8h", 0.2013, 0.3996, 0], ["S", "2a", 0, 0, 0]], "relaxed_in": "r²SCAN+rVV10", "starting_structure": "a calculated one from the Alexandria database"}, "values": {"electron_mass_mₑ": 0.34, "electron_density_of_states_mass_mₑ": 0.33, "effective_density_of_conduction_states_at_300_K_per_cm3": 4.8e+18, "conduction_bottom_at": "Γ", "distance_to_the_next_conduction_band_eV": 1.07, "hole_mass_mₑ": 6.2, "hole_masses_by_direction_mₑ": {"in the ab plane": 6.7, "along c": 5.4}, "hole_density_of_states_mass_mₑ": 18, "effective_density_of_valence_states_at_300_K_per_cm3": 1.9e+21, "valence_top_at": "zone-boundary point k = (1, 0, 0)", "distance_to_the_next_valence_band_eV": 0.0}, "ground_state": {"method": "r²SCAN+rVV10", "program": "dft", "energy_above_hull_meV_per_atom": 4, "magnetic_order": "none"}, "notes_on_the_results": {"notes": ["Two bands meet at the valence top, to within 5 meV."]}, "run_times": {"this_property": ["r²SCAN+rVV10 single point with band energies, 6 runs (15 atoms, 3×3×3 k-mesh): from 14 s (bands at 258 k-points) to 39 s (bands at 126 k-points) on 16 vCPUs, summing to 2.4 min.", "r²SCAN+rVV10 single point with band energies (15 atoms, 3×3×3 k-mesh, bands at 1 k-point): 21 s on 4 vCPUs (Intel Xeon).", "BoltzTraP2, band interpolation and Boltzmann transport (15 atoms, 15 bands, 478 irreducible k-points): 12 s on 4 vCPUs (AMD EPYC).", "Together these used 40 vCPU-minutes."]}}